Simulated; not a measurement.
{"material": "amorphous In₇₆Sn₁₇Hf₇ oxide", "nominal_atomic_percent": {"Hf": 2.67, "In": 29.01, "O": 61.83, "Sn": 6.49}, "how_its_cells_were_made": "The learned potential PET-MAD-S 1.6 cooled 6 melts of about 99 atoms (starting temperature 3300 to 3600 K) at 72 to 660 K/ps, with its pressure corrected to DFT's, to 45% of their starting temperature, and then to 300 K in a few ps. VASP, in r²SCAN+rVV10 without spin, then relaxed each glass's atoms and volume at 0 K. Springs kept the hot anions from pairing. So fast a quench leaves more disorder than a real glass has, and the composition may really crystallise or unmix.", "cell": "Number 1 of 6. One cell's values scatter about the glass's.", "atoms_in_the_cell": {"Hf": 3, "In": 28, "O": 60, "Sn": 6}, "structure": {"method": "A learned potential's quench, last relaxed in r²SCAN+rVV10 by our DFT code.", "cubic_cell_side_angstrom": 10.89, "positions_angstrom": {"Hf": [[10.65, 7.13, 2.02], [2.65, 9.66, 3.32], [6.78, 3.66, 2.78]], "In": [[1.58, 1.82, 5.11], [3.79, 1.67, 1.92], [5.25, 9.69, 0.5], [1.06, 2.71, 10.05], [6.92, 1.1, 7.66], [3.14, 7.2, 1.15], [6.95, 3.64, 10.25], [8.73, 9.66, 1.74], [9.6, 2.97, 7.61], [7.23, 6.03, 7.98], [4.34, 4.04, 7.54], [2.78, 7.56, 5.89], [9.3, 5.52, 5.03], [3.97, 1.57, 9.59], [1.54, 9.87, 10.83], [4.93, 1.97, 4.93], [9.01, 1.26, 0.03], [4.31, 7.36, 9.19], [6.02, 6.19, 4.69], [0.26, 0.89, 2.27], [9.48, 5.51, 10.04], [3.3, 4.69, 3.89], [10.09, 3.89, 2.31], [10.87, 7.94, 7.77], [5.65, 9.59, 3.78], [6.91, 6.95, 1.15], [8.69, 1.59, 4.38], [0.48, 0.21, 8.07]], "O": [[2.02, 0.72, 9.52], [8.61, 3.76, 3.84], [1.37, 8.26, 1.53], [7.46, 1.8, 9.55], [6.69, 9.07, 2.0], [7.03, 5.74, 2.86], [10.54, 5.42, 0.87], [8.94, 0.78, 2.39], [0.55, 1.95, 6.86], [2.54, 3.4, 8.48], [10.54, 10.53, 0.71], [2.23, 0.12, 1.74], [0.77, 9.59, 6.61], [2.95, 5.98, 10.12], [2.81, 2.8, 0.33], [10.24, 1.64, 9.19], [8.04, 3.32, 1.13], [7.93, 10.25, 10.73], [0.14, 4.38, 9.05], [3.79, 9.29, 5.04], [9.87, 8.61, 3.17], [1.49, 6.59, 7.26], [6.79, 8.17, 4.72], [3.44, 8.82, 10.54], [3.33, 1.0, 6.12], [9.16, 7.28, 8.88], [6.92, 8.1, 7.65], [5.13, 5.92, 7.84], [10.47, 4.51, 6.37], [8.98, 7.62, 0.94], [0.31, 9.32, 9.24], [5.32, 4.13, 4.31], [5.55, 2.56, 6.86], [3.64, 8.55, 7.57], [4.88, 0.76, 0.4], [9.57, 7.85, 5.98], [1.0, 10.8, 4.09], [10.74, 2.49, 0.88], [10.59, 5.75, 3.47], [8.34, 1.94, 6.39], [7.37, 5.73, 10.36], [3.99, 6.54, 4.6], [4.1, 8.72, 2.3], [8.4, 10.22, 7.84], [6.17, 8.22, 10.18], [5.14, 3.42, 1.56], [7.52, 5.63, 5.98], [8.31, 4.31, 8.57], [5.08, 0.17, 8.46], [10.89, 2.39, 3.75], [2.73, 4.29, 5.96], [6.16, 10.55, 5.95], [4.33, 0.27, 3.45], [4.99, 6.24, 0.78], [6.64, 1.85, 3.73], [3.04, 2.58, 3.74], [4.94, 3.56, 9.65], [2.71, 5.26, 1.98], [8.99, 10.39, 5.04], [1.49, 8.17, 4.29]], "Sn": [[7.82, 9.14, 6.15], [10.7, 9.27, 4.86], [1.3, 4.58, 7.37], [4.28, 10.27, 6.79], [7.91, 8.9, 9.3], [3.88, 4.54, 0.35]]}}, "density": {"method": "The volume that VASP's r²SCAN+rVV10 gave after the learned potential's quench.", "known_error": "It was 4% from the measured density (root mean square) in 45 oxide glasses and dense films.", "g_per_cm3": 6.97}, "thermal_conductivity": {"method": "Calculated by the harmonic theory of Allen and Feldman, in r²SCAN+rVV10 without spin, by our plane-wave PAW DFT code. That relaxed the cell's atoms again at its volume, to 0.003 eV/Å, and found its force constants by perturbation theory, at 500 eV and Γ. They were interpolated to 4×4×4 wavevectors, with the long-ranged forces of the Born charges. A mode's diffusivity sums its couplings to the others by the heat flux, and we gave that sum's delta function a Gaussian's standard deviation of 1 meV, which is four spacings of the lower half of the modes. The modes have Bose–Einstein statistics, and the structure is frozen at every temperature. Anharmonicity, the long free paths of sound waves, any electrons' heat and a film's interfaces are left out.", "known_error": "It usually reads low, and it failed its check on films. For about 55 bulk oxide glasses at room temperature, it gave a median 0.8 of the measured value, and 0.65 to 1.1 for eight in ten. About a quarter of those were measured as diffusivities, which we multiplied by our own heat capacities. For 19 oxide and nitride films the median was 0.8 too, but that range was 0.5 to 1.6, and it predicted the changes between one laboratory's films no better than assuming none. In–Zn and In–Ga–Zn oxides read 0.45 to 0.75, and no oxide of Hf or Zr could be checked. Other temperatures are nearly unchecked, and the cold values can be much lower still, as Si₃N₄'s was at 100 K.", "at_300_k_w_per_m_k": 0.8, "along_x_y_and_z_at_300_k_w_per_m_k": [0.757, 0.817, 0.825], "by_temperature_w_per_m_k": {"100 K": 0.44, "150 K": 0.579, "200 K": 0.68, "250 K": 0.751, "300 K": 0.8, "400 K": 0.859, "500 K": 0.892, "600 K": 0.911}}, "dielectric_response": {"method": "Perturbation theory in r²SCAN+rVV10 by our DFT code, on a shifted 2×2×2 mesh, with the ions' part from the harmonic modes at Γ. One soft mode can dominate that part in a cell.", "known_error": "These weren't themselves checked against measurements. In 356 oxide cells both constants were a median 2% above those of a method in VASP, whose static constant erred by about 25% against measured oxides. That one was 1.6 to 1.8 times too high for five of nine films with much La or Zr, and only 0.4 to 0.6 of the four highest measured constants, those of Nb₂O₅, SrTa₂O₆, LaLuO₃ and a bismuth borate.", "electronic_dielectric_constant": 4.36, "static_dielectric_constant": 16.2, "mean_born_charges_e": {"Hf": 4.81, "In": 3.29, "O": -2.17, "Sn": 3.94}}, "notes_on_the_results": {"remarks": ["3 of the 6 melts showed Bragg peaks at first, and ended amorphous only when cooled again, faster."]}, "run_times": ["r²SCAN+rVV10 relaxation, perturbation theory with a field and Allen–Feldman sums in our DFT code (97 atoms): 701 s on 16 vCPUs (AMD EPYC)."]}